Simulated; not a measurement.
{"formula": "BeTe", "space_group": "F-43m", "property": "point defect", "of": {"defect": "O on Te's site"}, "method": {"name": "HSE06 supercell at one k-point, with the atoms held where r²SCAN left them after a search in PBEsol, and corrected for its size", "program": "VASP 6.6.1, with our DFT code for the band gap and the permittivities, and pydefect 0.10.1 for the correction", "known_error": "This sort of defect wasn't checked systematically, but donors' levels deeper than 0.1 eV were 0.3 eV from measured ones on average, and anion vacancies' 0.5 eV."}, "notes": ["An electron that might trap itself beside it wasn't sought. Only the nearest neighbours are listed, so longer bonds may be left out.", "The remaining notes are on the crystal's structure and ground state.", "The gap in r²SCAN is typically 20 to 30% too narrow, by our tests.", "With spin–orbit coupling a gap in r²SCAN is usually too narrow, so it needn't be nearer the real one than the gap without."], "caution": "Some of these results are doubtful; see the notes after them.", "values": {"host_band_gap_eV": 2.7, "stable_charges": [0, -2], "transition_levels": [{"charges": "0/-2", "above_valence_band_eV": 1.4, "below_conduction_band_eV": 1.29}]}, "structure": {"cell": {"a": 5.658}, "sites": [["Be", "4a", 0, 0, 0], ["Te", "4c", 0.25, 0.25, 0.25]], "relaxed_in": "r²SCAN", "starting_structure": "a calculated one from the Materials Project"}, "ground_state": {"method": "r²SCAN", "program": "our DFT code", "energy_above_hull_meV_per_atom": 0, "magnetic_order": "none"}, "notes_on_the_results": {"notes": ["Charges from +2 to −2 were calculated, in a supercell of 54 atoms whose images lie 12.0 Å apart. There, at one mean-value k-point, away from Γ, VASP relaxed 16 defect structures with PBEsol, and then, with r²SCAN, the best at each charge that the defect held. A relaxation stops, often at its first step in the second functional, once it is predicted to gain under 4 meV more in the first or 8 meV in the second, and that gain is counted. One that runs out of steps may have up to 50 meV left. The size correction (after Kumagai and Oba) uses a static permittivity of 8.2.", "VASP then ran HSE06 on three of the defect's structures and on the perfect cell, with the atoms held. Those are the states that were stable in r²SCAN or might become so, and the hybrid hasn't tested any other charge. The valence-band top is the perfect cell's highest level, moved by r²SCAN's step from its k-point to the true top, and the gap of 2.7 eV is HSE06's by our DFT code. These values leave out spin–orbit coupling, which narrows the ground state's gap by 0.29 eV.", "As the Fermi level rises through the gap, the defect's charge goes from 0 to −2. (0/−2) lies 1.40 eV above the valence-band top and 1.29 eV below the conduction-band bottom. It takes more than one electron at once (negative U), and there the charge −1 lies 0.31 eV higher. No positive state was found to be stable in the gap.", "Counting from the valence-band top, the study from r²SCAN's energies, in the same gap, has (0/−2) at 1.45 eV.", "At a charge of 0, it has 4 Be at 1.83 to 1.87 Å, where Te had 4 Be at 2.45 Å. At a charge of −2, it has 3 Be at 1.47 to 1.60 Å, where Te had 4 Be at 2.45 Å, and lies 1.0 Å off the site, and one Be atom has moved 2.6 Å towards the defect's site.", "HSE06 often makes so wide a gap too narrow, by a few tenths of an eV or, in the widest, by over 2 eV, so levels may lie further from one edge or both than is given, and one just inside the true gap may be missed."]}, "run_times": {"this_property": ["Our DFT code, r²SCAN single point (2 atoms, 6×6×6 k-mesh): 3 s on 4 vCPUs (Intel Xeon).", "Our DFT code, HSE06 single point (2 atoms, 6×6×6 k-mesh): 4 s on 16 vCPUs (Intel Xeon).", "Our DFT code, r²SCAN single point with band energies (2 atoms, 7×7×7 k-mesh, bands at 4 k-points): 6 s on 4 vCPUs (Intel Xeon).", "Our DFT code, r²SCAN DFPT Γ-point phonons, permittivity and Born charges with their ground state (2 atoms, 6×6×6 k-mesh, 6×6×6 k-mesh for the density and further k-points of its own for the field's response): 9 s on 4 vCPUs (Intel Xeon).", "pydefect, finite-size charge corrections, 18 runs: 2 s each on 4 vCPUs (AMD EPYC), summing to 36 s.", "Its runs, timed or not, include those on the perfect crystal, and the semilocal search for the defect's structures."]}}